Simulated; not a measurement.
{"formula": "LaNpCl6", "space_group": "P-6", "property": "relaxed structure and formation energy", "method": {"name": "r²SCAN+U (U = 1 eV on Np)", "program": "dft", "known_error": "On 18 oxides and halides of Np and Pu in our tests, each left out of the fit of its elements' energies, it missed measured formation enthalpies by 0.04 eV per atom on average, but, partly against estimated enthalpies, it put some halides 0.05 to 0.27 too low."}, "notes": ["A learned potential took the relaxation's first steps, and DFT finished it. No distortion of lower symmetry was looked for, except any that an order of spins or orbitals brings, so the crystal may be unstable against one.", "The values with spin–orbit coupling rest on a further run, with no atom moved and the spins started along c. All the others leave it out.", "The hull is built from a list of measured and predicted phases of these elements, in the same method. Most of those were relaxed by a learned potential and then loosely by DFT, which in a few left the potential's cell as it was.", "The energies of the metals with a U, and of O₂, F₂ and Cl₂, each have a shift that is fitted to measured formation enthalpies.", "In our tests on halides, partly against estimated enthalpies, the method favoured trivalent Np too much, by up to 0.25 eV per atom, which bears on the energy above the hull.", "A label such as Cl1 counts that element's sites, in the structure's order.", "The formation energy is relative to double hcp La, Np's fitted energy and Cl₂'s fitted energy.", "Our list of phases has no other structure of this formula, so none was compared.", "The moments on neptunium are the spins alone, without the orbital moment, which opposes the spin and is usually as large or larger. The real moments on neptunium, and their order, may be quite different, or they may vanish.", "Neptunium has no stable isotope, so this crystal is radioactive.", "The formation energy isn't corrected for spin–orbit coupling.", "In our tests on NpO₂ and PuO₂, the gap in r²SCAN+U was 0.9 to 1.4 eV too narrow (against the measured gaps in McCleskey et al., J. Appl. Phys. 113, 013515, 2013).", "With spin–orbit coupling a gap in r²SCAN+U is usually too narrow, so it needn't be nearer the real one than the gap without.", "r²SCAN+U can choose the wrong magnetic order, or give one to a crystal that really has none."], "caution": "Some of these results are doubtful; see the notes after them.", "values": {"formation_energy_eV_per_atom": -2.618, "energy_above_hull_meV_per_atom": 1, "band_gap_eV": 2.8, "gap_is_direct": false, "least_direct_gap_eV": 2.83, "density_g_per_cm3": 4.61, "volume_Å3_per_atom": 26.53, "magnetic_order": "ferromagnetic", "kind_of_order_is_decided_in_this_method": false, "net_moment_μB_per_formula_unit": 4.0, "band_gap_with_spin_orbit_eV": 2.46, "dimensions_of_bonding": 3, "is_polar": false, "nearest_neighbours_Å": {"Np–Cl": 2.93, "La–Cl": 2.95}, "neighbours": {"La": "9 Cl (6 at 2.95 and 3 at 2.98 Å) [LaCl₉ tricapped trigonal prism]", "Np": "9 Cl (6 at 2.93 and 3 at 2.94 Å) [NpCl₉ tricapped trigonal prism]", "Cl1": "2 Np at 2.93 Å and 1 La at 2.98 Å", "Cl2": "1 Np at 2.94 Å and 2 La at 2.95 Å"}, "lowest_mixture_of_other_formulas": [{"formula": "LaCl3", "space_group": "P6_3/m", "share_of_atoms": 0.5, "formation_energy_eV_per_atom": -2.776, "structure_is_from": "the Materials Project"}, {"formula": "NpCl3", "space_group": "P6_3/m", "share_of_atoms": 0.5, "formation_energy_eV_per_atom": -2.461, "structure_is_from": "the Materials Project"}], "energy_above_that_mixture_meV_per_atom": 1}, "structure": {"cell": {"a": 7.511, "c": 4.343}, "sites": [["La", "1a", 0, 0, 0], ["Np", "1d", "1/3", "2/3", 0.5], ["Cl", "3j", 0.0575, 0.4219, 0], ["Cl", "3k", 0.2785, 0.2505, 0.5]], "relaxed_in": "r²SCAN+U (U = 1 eV on Np)", "before_relaxation": {"source": "a calculated one from the Open Quantum Materials Database", "space_group": "P-6", "cell": {"a": 7.469, "c": 4.321}, "sites": [["La", "1a", 0, 0, 0], ["Np", "1d", "1/3", "2/3", 0.5], ["Cl", "3j", 0.0589, 0.4239, 0], ["Cl", "3k", 0.2798, 0.2516, 0.5]]}}, "notes_on_the_results": {"notes": ["Another state ties with parallel spins, which are shown by convention.", "The lowest orders that were compared lie within 1 meV per magnetic atom of each other, so in this method the crystal would order only below about 10 K, if at all, unless other pairs of spins couple more strongly.", "Through its 9 Cl, La shares faces with 2 La, and edges with 6 Np. Through its 9 Cl, Np shares faces with 2 Np, and edges with 6 La.", "The magnetic order is undecided, since the lowest states are too close to rank with confidence.", "The gap depends on the order: in r²SCAN+U and on the same k-points, another state, with opposed spins and no net moment, has a gap that is 0.13 eV wider.", "An order of the f orbitals shifts atoms by up to 0.02 Å, which is averaged out in the structure that is given.", "Occupations of the f shells' natural orbitals, out of 1 for each spin, with U = 1 eV on Np: Np, majority 1.00 × 4, 0.03 × 3 and minority 0.02 × 5, 0.01 × 2. These 5f orbitals are found without spin–orbit coupling, which would mix them, so the real states are combinations of them.", "The electrons with a U may settle in several states, and this is the lowest that a search found in this cell. The orbitals with a U have less symmetry than the starting structure, and the atoms were free to follow.", "The band gap is indirect, from a point near k = (0.33, 0.33, 0.05) to Γ. Both edges of the gap belong to the majority spin. The least direct gap within one spin lies at M. Here k is in the reciprocal axes of the conventional cell."]}, "run_times": {"relaxation_and_ground_state": ["The learned potential PET-OMat, first guess at the structure, which DFT may not use (8 atoms): 11 s on 4 vCPUs (AMD EPYC).", "r²SCAN+U single point, 10 runs (spin-polarised): from 18 s (8 atoms, 36 k-points, light settings) to 89 s (8 atoms, 45 k-points) on 4 vCPUs (Intel Xeon), summing to 7.2 min.", "r²SCAN+U single point, 2 runs (16 atoms, 24 k-points, spin-polarised, light settings): 10 to 14 s each on 16 vCPUs.", "r²SCAN+U search for the lowest filling of the orbitals, 3 runs (8 atoms, 16 k-points, spin-polarised, light settings): 13 to 48 s each on 4 vCPUs (Intel Xeon), summing to 90 s.", "r²SCAN+U relaxation, 3 runs (8 atoms, spin-polarised): from 97 s (45 k-points, 2 steps) to 2.6 min (54 k-points, 5 steps) on 4 vCPUs (Intel Xeon), summing to 6.3 min.", "r²SCAN+U relaxation, 3 runs (spin-polarised, 2 steps): from 70 s (8 atoms, 225 k-points) to 4.8 min (16 atoms, 144 k-points) on 16 vCPUs (Intel Xeon), summing to 7.2 min.", "r²SCAN+U single point with band energies, 2 runs (8 atoms, 288 k-points, spin-polarised): 17 s (bands at 18 k-points) and 62 s (bands at 62 k-points) on 16 vCPUs.", "r²SCAN+U single point with band energies (8 atoms, 36 k-points, bands at 11 k-points, spin-polarised): 45 s on 4 vCPUs (Intel Xeon).", "r²SCAN+U+SOC single point with band energies (8 atoms, 36 k-points, bands at 11 k-points): 5.2 min on 4 vCPUs (Intel Xeon).", "r²SCAN+U+SOC single point with band energies (8 atoms, 36 k-points, with a search for the band edges over many further k-points): 6.8 min on 16 vCPUs (Intel Xeon).", "Together these used 5.6 vCPU-hours."]}}